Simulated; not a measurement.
{"formula": "DyMoO4F", "space_group": "P2_1/c", "property": "band gap under pressure", "method": {"name": "r²SCAN, from cells of slightly less and more volume with the shape and atoms relaxed, at 0 K", "program": "our DFT code", "known_error": "In our tests of r²SCAN on nine mostly stiff crystals without moments, the gap's dE/d ln V was on average 1.0 eV from the measured one and its dE/dP 7 meV per GPa, though a soft crystal's error per GPa can be many times that; none of those tests used our PAW files with 4f in the core."}, "notes": ["With 4f held in the core, the band edges are those of the other electrons, and the real crystal may have a 4f level between them.", "The remaining notes are on the crystal's structure and ground state.", "Dy is calculated as trivalent, with its 4f electrons held in the core, so their moment and levels are left out. Its PAW file is pslibrary's, regenerated with an added f projector that was set by agreement with VASP.", "The gap in r²SCAN is usually too narrow, but the 4f levels that are left out, above all Pr's and Tb's, can really lie inside a wide gap, and make the real one narrower still."], "caution": "Some of these results are doubtful; see the notes after them.", "structure": {"cell": {"a": 5.197, "b": 12.27, "c": 6.642, "beta": 113.11}, "sites": [["Dy", "4e", 0.1386, 0.0513, 0.3003], ["Mo", "4e", 0.4221, 0.1434, 0.8707], ["O", "4e", 0.1922, 0.0655, 0.9618], ["O", "4e", 0.2627, 0.6535, 0.4064], ["O", "4e", 0.308, 0.2234, 0.2939], ["O", "4e", 0.4959, 0.0692, 0.6638], ["F", "4e", 0.0443, 0.5986, 0.9622]], "relaxed_in": "r²SCAN", "starting_structure": "a calculated one from the Materials Project"}, "values": {"gap_slope_with_pressure_meV_per_GPa": 4.8, "gap_slope_with_log_volume_eV": -0.45, "least_direct_gap_slope_with_log_volume_eV": -0.43, "hydrostatic_bulk_modulus_GPa": 93.7}, "ground_state": {"method": "r²SCAN", "program": "our DFT code", "energy_above_hull_meV_per_atom": 0, "band_gap_eV": 4.18, "magnetic_order_without_4f_moments": "none"}, "notes_on_the_results": {"notes": ["With 2% less and more volume (steps of 0.02 in ln V), and the shape and atoms relaxed, the pressure changes by +1.94 and −1.80 GPa, which is a bulk modulus of 93.7 GPa. Each 1% of volume changes a by 0.32%, b by 0.34% and c by 0.30%, and the angles too.", "The r²SCAN gap changes by +9 meV when squeezed and by −9 meV when stretched, so dE/d ln V is −0.45 eV and dE/dP is 4.8 meV per GPa.", "The least direct gap changes by +8 meV when squeezed and by −10 meV when stretched, so its dE/d ln V is −0.43 eV and its dE/dP is 4.6 meV per GPa.", "A slope of under 1 eV in the volume is within the method's error, so even its sign is unsure."]}, "run_times": {"this_property": ["Our DFT code, r²SCAN relaxation in a fixed cell, 7 runs (28 atoms, 96 k-points): from 22 s (2 steps) to 49 s (5 steps) on 16 vCPUs (AMD EPYC), summing to 4.8 min.", "Our DFT code, r²SCAN single point with band energies, 3 runs (28 atoms, 24 k-points, bands at 33 k-points): 10 to 13 s each on 16 vCPUs (AMD EPYC), summing to 34 s.", "Together these used 85 vCPU-minutes."]}}